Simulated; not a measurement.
{"formula": "Y2BiH3", "space_group": "C2/m", "property": "relaxed structure and formation energy", "method": {"name": "r²SCAN", "program": "dft", "known_error": "On compounds other than oxides and halides in our tests, it missed measured formation enthalpies by 0.06 eV per atom and volumes by 1.6% on average. Its competing phases and elements may have used any of our builds. Put on one zero, their energies agreed within 0.13 meV per atom in nine of ten, but about one magnetic run in fifty ended in another state."}, "notes": ["A learned potential took the relaxation's first steps, and DFT finished it. No distortion of lower symmetry was looked for, except any that an order of spins or orbitals brings, so the crystal may be unstable against one.", "The hull is built from a list of measured and predicted phases of these elements, in the same method. Most of those were relaxed by a learned potential and then loosely by DFT, which in a few left the potential's cell as it was.", "In our tests the cohesive energies of 22 transition metals missed by 0.4 eV per atom on average, and a compound carries its elements' errors in proportion.", "Without spin–orbit coupling, which lowers free atoms of Tl, Pb, Bi and Po, the cohesive energy is too high.", "The formation energy leaves out zero-point energy, which matters with so much hydrogen.", "A label such as Y1 counts that element's sites, in the structure's order.", "The formation energy is relative to hcp Y (ferromagnetic in r²SCAN, unlike the real metal; the moments lower that metal by about 40 meV per Y atom), rhombohedral Bi and H₂ molecules.", "Our list of phases has no other structure of this formula, so none was compared.", "Without spin–orbit coupling, the gap in r²SCAN of a compound of Pb, Bi or Po can be far wider than the real one, as it is in PbTe and Bi₂Te₃.", "With spin–orbit coupling a gap in r²SCAN is usually too narrow, so it needn't be nearer the real one than the gap without."], "caution": "Some of these results are doubtful; see the notes after them.", "structure": {"cell": {"a": 14.912, "b": 3.933, "c": 7.237, "beta": 114.61}, "sites": [["Y", "4i", 0.03, 0, 0.2717], ["Y", "4i", 0.3009, 0, 0.3245], ["Bi", "4i", 0.3658, 0, 0.9546], ["H", "4i", 0.0931, 0, 0.6211], ["H", "4i", 0.1923, 0, 0.4716], ["H", "4i", 0.436, 0, 0.5905]], "relaxed_in": "r²SCAN", "before_relaxation": {"source": "a calculated one from the Alexandria database", "space_group": "C2/m", "cell": {"a": 14.834, "b": 3.936, "c": 7.245, "beta": 114.4}, "sites": [["Y", "4i", 0.029, 0, 0.2708], ["Y", "4i", 0.3027, 0, 0.3296], ["Bi", "4i", 0.3647, 0, 0.9531], ["H", "4i", 0.0941, 0, 0.621], ["H", "4i", 0.1919, 0, 0.4717], ["H", "4i", 0.4387, 0, 0.5935]]}}, "values": {"formation_energy_eV_per_atom": -0.823, "energy_above_hull_meV_per_atom": 28, "cohesive_energy_eV_per_atom": 3.75, "band_gap_eV": 0.17, "gap_is_direct": false, "least_direct_gap_eV": 0.43, "density_g_per_cm3": 6.71, "volume_Å3_per_atom": 16.08, "magnetic_order": "none", "formation_energy_with_spin_orbit_eV_per_atom": -0.814, "band_gap_with_spin_orbit_eV": 0.0, "states_at_fermi_level_with_spin_orbit_per_eV_per_atom": null, "dimensions_of_bonding": 3, "is_polar": false, "nearest_neighbours_Å": {"Y–H": 2.13, "H–H": 2.17, "Y–Bi": 3.15}, "neighbours": {"Y1": "5 H at 2.17 to 2.30 Å, 4 Bi (2 at 3.23 and 2 at 3.33 Å) and 3 Y (2 at 3.55 and 1 at 3.65 Å)", "Y2": "6 H at 2.13 to 2.45 Å, 3 Bi (2 at 3.15 and 1 at 3.20 Å) and 2 Y at 3.55 Å", "Bi": "7 Y at 3.15 to 3.33 Å", "H1": "1 H at 2.17 Å and 4 Y (1 at 2.27, 1 at 2.30 and 2 at 2.45 Å)", "H2": "1 H at 2.17 Å and 4 Y (1 at 2.24, 1 at 2.28 and 2 at 2.44 Å)", "H3": "3 Y (1 at 2.13 and 2 at 2.17 Å)"}, "shortest_distances_of_other_pairs_Å": {"Bi–Bi": 3.78}, "lowest_mixture_of_other_formulas": [{"formula": "YH3", "space_group": "P6_3cm", "share_of_atoms": 0.667, "formation_energy_eV_per_atom": -0.714, "structure_is_from": "the Materials Project"}, {"formula": "YBi", "space_group": "Fm-3m", "share_of_atoms": 0.333, "formation_energy_eV_per_atom": -1.128, "structure_is_from": "the Materials Project"}], "energy_above_that_mixture_meV_per_atom": 28}, "notes_on_the_results": {"notes": ["The values with spin–orbit coupling rest on a further run, with no atom moved. All the others leave it out. Its states at the Fermi level have no value with spin–orbit coupling, since the mesh of k-points doesn't resolve so few.", "With a gap as narrow as this crystal's, r²SCAN can put the wrong valley lowest, as it does in Ge.", "Through its 5 H, Y1 shares faces with 2 Y, an edge with 1 Y, and corners with 5 Y (Y–H–Y 119 to 130°). Through its 6 H, Y2 shares faces with 2 Y, edges with 4 Y, and corners with 3 Y (Y–H–Y 119 to 120°). That count leaves out Bi.", "No moments survive from a start with parallel spins.", "The band gap is indirect, from a point near k = (0, 0.1, 0) to a point near k = (1, 0.27, 0). The least direct gap lies at a point near k = (0, 0.08, 0). Here k is in the reciprocal axes of the conventional cell.", "With spin–orbit coupling any gap is at most 0.03 eV."]}, "run_times": {"relaxation_and_ground_state": ["The learned potential PET-MAD, first guess at the structure, which DFT may not use (12 atoms): 10 s on 4 vCPUs (AMD EPYC).", "r²SCAN single point, 6 runs (12 atoms): from 5 s (64 k-points, light settings) to 12 s (64 k-points, spin-polarised, light settings) on 4 vCPUs (Intel Xeon), summing to 54 s.", "r²SCAN relaxation (12 atoms, 200 k-points, 5 steps): 8 s on 16 vCPUs (AMD EPYC).", "r²SCAN single point with band energies (12 atoms, 135 k-points, bands at 206 k-points): 9 s on 16 vCPUs (Intel Xeon).", "r²SCAN single point with band energies, 2 runs (12 atoms, 135 k-points): 10 s (bands at 29 k-points) and 13 s (bands at 24 k-points) on 4 vCPUs (Intel Xeon).", "r²SCAN+SOC single point with band energies (12 atoms, 64 k-points, bands at 13 k-points): 7 s on 16 vCPUs (Intel Xeon).", "r²SCAN+SOC single point with density of states (12 atoms, 108 k-points, 864-point k-mesh for the density of states): 91 s on 16 vCPUs (Intel Xeon).", "Together these used 36 vCPU-minutes."]}}